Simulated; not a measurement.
{"series": "β-Hydride elimination from X in ScX3, in the gas", "what_changes": "the ligand X", "about": "These values are gathered from the members' own records, and the series may have further members that aren't given here. A pair of members is compared in the methods that have both. The methods disagree on it if two put it in opposite orders, each by more than any stated margin, and it's otherwise too close to tell if one is within that margin. Signs are counted likewise. A percentage is null where the mean size is within the margin. Agreement between methods doesn't show that they're right.", "quantities": [{"quantity": "the reaction's enthalpy at 298 K, in kJ/mol", "methods_and_checks": ["Single points, in Gaussian bases, on PBE0-D3(BJ) structures, with shared vibrational and spin–orbit terms. CCSD(T) is in a triple-zeta basis, with MP2's correction to quadruple zeta. A member may never have been made. The check that follows covers only the members that are marked as within it. On 16 measured enthalpies of reductive elimination (of H2, CH4, SiH4 or a halogen, mostly from groups 13 and 14), ωB97M-V is off by a mean of 11 kJ/mol (3.7%), and passes the marks that were set beforehand."], "members": [{"member": "ScEt3 (X = Et)", "ωB97M-V": 115.1, "PBE0-D3(BJ)": 132.1, "r²SCAN-D4": 129.0, "ωB97M(2)": 119.5, "CCSD(T)": 119.1}, {"member": "Sc(nPr)3 (X = nPr, propyl)", "ωB97M-V": 105.0, "PBE0-D3(BJ)": 116.9, "r²SCAN-D4": 112.9, "ωB97M(2)": 108.5, "CCSD(T)": 108.2}, {"member": "Sc(iPr)3 (X = iPr, isopropyl)", "ωB97M-V": 96.6, "PBE0-D3(BJ)": 108.7, "r²SCAN-D4": 104.3, "ωB97M(2)": 100.5, "CCSD(T)": 102.6}, {"member": "Sc(iBu)3 (X = iBu, isobutyl)", "ωB97M-V": 103.0, "PBE0-D3(BJ)": 110.3, "r²SCAN-D4": 106.7, "ωB97M(2)": 106.3, "CCSD(T)": 107.3}, {"member": "Sc(tBu)3 (X = tBu, tert-butyl)", "ωB97M-V": 87.5, "PBE0-D3(BJ)": 104.6, "r²SCAN-D4": 103.2, "ωB97M(2)": 92.7, "CCSD(T)": 93.0}, {"member": "Sc(vinyl)3 (X = vinyl, vinyl)", "ωB97M-V": 193.0, "PBE0-D3(BJ)": 212.2, "r²SCAN-D4": 210.5, "ωB97M(2)": 193.4, "CCSD(T)": 195.4}, {"member": "Sc(NHMe)3 (X = NHMe, methylamido)", "ωB97M-V": 205.0, "PBE0-D3(BJ)": 222.0, "r²SCAN-D4": 219.4, "ωB97M(2)": 210.5, "CCSD(T)": 210.2}, {"member": "Sc(NMe2)3 (X = NMe2, dimethylamido)", "ωB97M-V": 188.7, "PBE0-D3(BJ)": 202.9, "r²SCAN-D4": 199.0, "ωB97M(2)": 194.3, "CCSD(T)": 197.2}, {"member": "Sc(NEtMe)3 (X = NEtMe, ethylmethylamido)", "ωB97M-V": 176.3, "PBE0-D3(BJ)": 186.5, "r²SCAN-D4": 182.5, "ωB97M(2)": 183.2, "CCSD(T)": 189.5}, {"member": "Sc(NiPr2)3 (X = NiPr2, diisopropylamido)", "ωB97M-V": 172.5, "PBE0-D3(BJ)": 180.0, "r²SCAN-D4": 172.4, "ωB97M(2)": 175.6}, {"member": "Sc(OMe)3 (X = OMe, methoxo)", "ωB97M-V": 260.5, "PBE0-D3(BJ)": 274.5, "r²SCAN-D4": 277.3, "ωB97M(2)": 265.1, "CCSD(T)": 267.7}, {"member": "Sc(OEt)3 (X = OEt, ethoxo)", "ωB97M-V": 235.7, "PBE0-D3(BJ)": 246.5, "r²SCAN-D4": 247.7, "ωB97M(2)": 242.2, "CCSD(T)": 247.7}, {"member": "Sc(OiPr)3 (X = OiPr, isopropoxo)", "ωB97M-V": 222.8, "PBE0-D3(BJ)": 231.8, "r²SCAN-D4": 232.5, "ωB97M(2)": 230.7, "CCSD(T)": 237.6}], "agreement": {"margin": 4.0, "all methods": {"on_each_member's_sign": {"agree": 13, "disagree": 0}, "on_each_pair's_order": {"agree": 72, "disagree": 0, "too_close_to_tell": 6}}, "PBE0-D3(BJ) against ωB97M-V": {"on_each_member's_sign": {"agree": 13, "disagree": 0}, "on_each_pair's_order": {"agree": 75, "disagree": 0, "too_close_to_tell": 3}, "mean_difference": 12.9, "mean_absolute_difference_as_percent_of_the_mean_size": 7.7, "mean_absolute_difference_in_changes_between_members_as_percent_of_their_mean_size": 6.7}, "r²SCAN-D4 against ωB97M-V": {"on_each_member's_sign": {"agree": 13, "disagree": 0}, "on_each_pair's_order": {"agree": 73, "disagree": 0, "too_close_to_tell": 5}, "mean_difference": 10.4, "mean_absolute_difference_as_percent_of_the_mean_size": 6.3, "mean_absolute_difference_in_changes_between_members_as_percent_of_their_mean_size": 9.1}, "ωB97M(2) against ωB97M-V": {"on_each_member's_sign": {"agree": 13, "disagree": 0}, "on_each_pair's_order": {"agree": 75, "disagree": 0, "too_close_to_tell": 3}, "mean_difference": 4.68, "mean_absolute_difference_as_percent_of_the_mean_size": 2.8, "mean_absolute_difference_in_changes_between_members_as_percent_of_their_mean_size": 3.2}, "CCSD(T) against ωB97M-V": {"on_each_member's_sign": {"agree": 12, "disagree": 0}, "on_each_pair's_order": {"agree": 64, "disagree": 0, "too_close_to_tell": 2}, "mean_difference": 7.19, "mean_absolute_difference_as_percent_of_the_mean_size": 4.3, "mean_absolute_difference_in_changes_between_members_as_percent_of_their_mean_size": 6.5}}}, {"quantity": "the saddle point's enthalpy over the separate reactants at 298 K, in kJ/mol", "methods_and_checks": ["Single points, in Gaussian bases, on PBE0-D3(BJ) structures, with shared vibrational and spin–orbit terms. CCSD(T) is in a triple-zeta basis, with MP2's correction to quadruple zeta. A member may never have been made. The check that follows covers only the members that are marked as within it. A check on 9 measured activation energies (of β-hydride elimination from alkyls of B, Al and Ga, and of the decay of SiH4, Si2H6 and GeH4) missed its marks, as only 5 gave a saddle in PBE0. With ωB97M-V added for such saddles, 9 of the same cases give one, and ωB97M-V is off by a mean of 10 kJ/mol (6.3%), and most on Si2H6, whose saddle lies under its products. Its changes between like molecules are 83% off, and too few are clear for a verdict."], "members": [{"member": "ScEt3 (X = Et)", "note": "In enthalpy the saddle lies below the separate products, so parting those takes more than this barrier.", "ωB97M-V": 75.8, "PBE0-D3(BJ)": 80.7, "r²SCAN-D4": 74.8, "ωB97M(2)": 78.0, "CCSD(T)": 75.9}, {"member": "Sc(nPr)3 (X = nPr, propyl)", "note": "In enthalpy the saddle lies below the separate products, so parting those takes more than this barrier.", "ωB97M-V": 72.7, "PBE0-D3(BJ)": 75.4, "r²SCAN-D4": 71.2, "ωB97M(2)": 77.4, "CCSD(T)": 76.6}, {"member": "Sc(iPr)3 (X = iPr, isopropyl)", "note": "In enthalpy the saddle lies below the separate products, so parting those takes more than this barrier.", "ωB97M-V": 68.8, "PBE0-D3(BJ)": 68.8, "r²SCAN-D4": 62.6, "ωB97M(2)": 70.2, "CCSD(T)": 68.1}, {"member": "Sc(iBu)3 (X = iBu, isobutyl)", "note": "In enthalpy the saddle lies below the separate products, so parting those takes more than this barrier.", "ωB97M-V": 64.9, "PBE0-D3(BJ)": 65.7, "r²SCAN-D4": 59.7, "ωB97M(2)": 68.9, "CCSD(T)": 69.6}, {"member": "Sc(tBu)3 (X = tBu, tert-butyl)", "note": "In enthalpy the saddle lies below the separate products, so parting those takes more than this barrier.", "ωB97M-V": 69.4, "PBE0-D3(BJ)": 71.6, "r²SCAN-D4": 65.1, "ωB97M(2)": 71.7, "CCSD(T)": 68.7}, {"member": "Sc(vinyl)3 (X = vinyl, vinyl)", "note": "In enthalpy the saddle lies below the separate products, so parting those takes more than this barrier.", "ωB97M-V": 148.7, "PBE0-D3(BJ)": 156.6, "r²SCAN-D4": 151.3, "ωB97M(2)": 148.3, "CCSD(T)": 147.3}, {"member": "Sc(NHMe)3 (X = NHMe, methylamido)", "note": "In enthalpy the saddle lies below the separate products, so parting those takes more than this barrier.", "ωB97M-V": 127.0, "PBE0-D3(BJ)": 137.1, "r²SCAN-D4": 128.7, "ωB97M(2)": 128.8, "CCSD(T)": 124.3}, {"member": "Sc(NMe2)3 (X = NMe2, dimethylamido)", "note": "In enthalpy the saddle lies below the separate products, so parting those takes more than this barrier.", "ωB97M-V": 110.6, "PBE0-D3(BJ)": 115.7, "r²SCAN-D4": 106.3, "ωB97M(2)": 112.2, "CCSD(T)": 109.5}, {"member": "Sc(NEtMe)3 (X = NEtMe, ethylmethylamido)", "note": "In enthalpy the saddle lies below the separate products, so parting those takes more than this barrier.", "ωB97M-V": 86.7, "PBE0-D3(BJ)": 92.5, "r²SCAN-D4": 83.4, "ωB97M(2)": 91.0, "CCSD(T)": 91.0}, {"member": "Sc(NiPr2)3 (X = NiPr2, diisopropylamido)", "note": "In enthalpy the saddle lies below the separate products, so parting those takes more than this barrier.", "ωB97M-V": 85.5, "PBE0-D3(BJ)": 92.2, "r²SCAN-D4": 81.7, "ωB97M(2)": 89.6}, {"member": "Sc(OMe)3 (X = OMe, methoxo)", "note": "In enthalpy the saddle lies below the separate products, so parting those takes more than this barrier.", "ωB97M-V": 180.2, "PBE0-D3(BJ)": 192.1, "r²SCAN-D4": 188.0, "ωB97M(2)": 182.2, "CCSD(T)": 180.7}, {"member": "Sc(OEt)3 (X = OEt, ethoxo)", "note": "In enthalpy the saddle lies below the separate products, so parting those takes more than this barrier.", "ωB97M-V": 142.6, "PBE0-D3(BJ)": 153.3, "r²SCAN-D4": 148.2, "ωB97M(2)": 147.9, "CCSD(T)": 148.4}, {"member": "Sc(OiPr)3 (X = OiPr, isopropoxo)", "note": "In enthalpy the saddle lies below the separate products, so parting those takes more than this barrier. ", "ωB97M-V": 115.9, "PBE0-D3(BJ)": 125.0, "r²SCAN-D4": 119.6, "ωB97M(2)": 123.1, "CCSD(T)": 125.0}], "agreement": {"margin": 4.0, "all methods": {"on_each_member's_sign": {"agree": 13, "disagree": 0}, "on_each_pair's_order": {"agree": 69, "disagree": 0, "too_close_to_tell": 9}}, "PBE0-D3(BJ) against ωB97M-V": {"on_each_member's_sign": {"agree": 13, "disagree": 0}, "on_each_pair's_order": {"agree": 71, "disagree": 0, "too_close_to_tell": 7}, "mean_difference": 5.99, "mean_absolute_difference_as_percent_of_the_mean_size": 5.8, "mean_absolute_difference_in_changes_between_members_as_percent_of_their_mean_size": 10.9}, "r²SCAN-D4 against ωB97M-V": {"on_each_member's_sign": {"agree": 13, "disagree": 0}, "on_each_pair's_order": {"agree": 71, "disagree": 0, "too_close_to_tell": 7}, "mean_difference": -0.631, "mean_absolute_difference_as_percent_of_the_mean_size": 3.8, "mean_absolute_difference_in_changes_between_members_as_percent_of_their_mean_size": 12.3}, "ωB97M(2) against ωB97M-V": {"on_each_member's_sign": {"agree": 13, "disagree": 0}, "on_each_pair's_order": {"agree": 70, "disagree": 0, "too_close_to_tell": 8}, "mean_difference": 3.12, "mean_absolute_difference_as_percent_of_the_mean_size": 3.1, "mean_absolute_difference_in_changes_between_members_as_percent_of_their_mean_size": 5.5}, "CCSD(T) against ωB97M-V": {"on_each_member's_sign": {"agree": 12, "disagree": 0}, "on_each_pair's_order": {"agree": 58, "disagree": 0, "too_close_to_tell": 8}, "mean_difference": 1.82, "mean_absolute_difference_as_percent_of_the_mean_size": 2.8, "mean_absolute_difference_in_changes_between_members_as_percent_of_their_mean_size": 9.4}}}]}